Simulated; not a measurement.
{"material": "CuZn(110) on Y₂Si₂O₇(110) (thortveitite structure)", "family": "metal films on oxides and halides", "design": {"metal": "CuZn(110)", "substrate": "Y2Si2O7(110)"}, "interface": "CuZn(110) on Y₂Si₂O₇(110) (thortveitite structure)", "metal_structure": "caesium chloride", "model": "A clean film on a clean face, at 0 K. It is strained to a common cell with at least six of its atoms to a layer, and never to a smaller one or a multiple of that, even where the two lattices match, so it usually meets the face at many different sites. The work of adhesion is the work to part them, or twice the metal's surface energy if that is less. The contact angle follows from it by the Young–Dupré equation.", "method": "r²SCAN+rVV10 with PAW at 450 eV, in the DFT code. The learned potential PET-MAD searched for the face's reconstruction and the film's placing, and DFT relaxed the lowest that it found, with the ceramic's lower half held and the film's outer layers rigid. There is no dipole correction. Each material's crystal and surface energy, and an insulator's band edges, were calculated once beforehand, and aren't among this design's timed runs.", "check_against_measurements": {"summary": "The work of adhesion was compared with published wetting, mostly read at second hand (Harding 1970, Ogino 1973, Li 1992, Gladkikh 2015, and others). Nearly all is of liquid drops, whose works were divided by 0.78, the median ratio of the liquids' measured tensions to the calculated surface energies. On 46 pairs, changes were 0.73 J/m² off, against 0.84 for predicting none, but changes of substrate alone were no better than predicting none, and Fe, Co and Ni on silica came out about 1 J/m² too low. So the least change is supported only for a change of metal. A single contact angle, fitted to all pairs, does better, at 0.60. Pairs that reacted in the laboratory were left out, though some are allowed here, such as Ti on MgO. The angle was not scored, and the height and the barrier are unchecked. Three pairs that were found later, on Y₂O₃ and BaTiO₃, were missed by 0.4 to 0.6 J/m², and leave those figures nearly as they are. Only 16 of the listed crystals were compared, so the rest are unchecked, as are films of Sb, Bi and compounds.", "properties": {"work of adhesion": {"bar": "missed, with an error in a change of 0.73 J/m² where at most 0.45 was allowed, and 73% of signs right where 80% were needed", "least_change_taken_as_resolved": "0.8 J/m²"}}, "failed": {"a work of adhesion's change between two substrates": "an error in a change of 0.68 J/m², against a bar of 0.45 and 0.60 for predicting no change"}}, "known_limit": "The work to part is the strained film's, while the metal's surface energy is the unstrained one. The contact angle, the cap on the work of adhesion and any interface energy therefore mix the two, and may be biased where the strain changes the film's area by over 5%, as it does in this cell. The size of that bias wasn't calculated.", "warnings": ["The film is perfectly ordered, and none of its elements is let gather at a face. Its contact angle is only formal."], "work_of_adhesion_J_per_m2": 0.82, "work_to_part_J_per_m2": 0.82, "work_to_part_before_sides_relax_J_per_m2": 1.15, "work_to_part_by_PET_MAD_J_per_m2": 0.65, "given_back_as_sides_relax_J_per_m2": {"film": 0.18, "ceramic": 0.14}, "contact_angle_degrees": 119, "metal_surface_energy_J_per_m2": 1.61, "ceramic_surface_energy_mean_of_both_faces_J_per_m2": 1.31, "first_layer_above_highest_ceramic_atom_angstrom": 2.38, "first_layer_to_nearest_ceramic_atom": {"Cu–O": {"least_angstrom": 2.07, "mean_angstrom": 3.25, "film_atoms": 7, "film_atoms_near_the_least": 1, "near_means_within_angstrom": 0.35}, "Cu–Y": {"least_angstrom": 3.13, "mean_angstrom": 3.63, "film_atoms": 7, "film_atoms_near_the_least": 3, "near_means_within_angstrom": 0.35}, "Cu–Si": {"least_angstrom": 3.3, "mean_angstrom": 4.23, "film_atoms": 7, "film_atoms_near_the_least": 1, "near_means_within_angstrom": 0.35}, "Zn–O": {"least_angstrom": 2.05, "mean_angstrom": 2.69, "film_atoms": 7, "film_atoms_near_the_least": 4, "near_means_within_angstrom": 0.35}, "Zn–Y": {"least_angstrom": 3.17, "mean_angstrom": 3.35, "film_atoms": 7, "film_atoms_near_the_least": 7, "near_means_within_angstrom": 0.35}, "Zn–Si": {"least_angstrom": 3.22, "mean_angstrom": 3.77, "film_atoms": 7, "film_atoms_near_the_least": 4, "near_means_within_angstrom": 0.35}}, "in_the_top_angstrom_of_a_cell_of_the_bare_face": "2 O, 1 Y and 1 Si", "area_angstrom2": 79.3, "film_principal_strains": [0.0156, -0.066], "angle_as_laid_between_film_shortest_in_plane_bond_and_face_shortest_repeat_degrees": 0.0, "k_mesh": [5, 2, 1], "electron_barrier_with_HSE06_edges_eV": 2.55, "ceramic_HSE06_gap_on_its_mesh_eV": 6.62, "barrier_range_over_the_middle_atoms_eV": 0.62, "barrier_definition": "The bulk's HSE06 conduction edge, lined up on the electrostatic potential at the slab's middle atoms, less the slab's r²SCAN+rVV10 Fermi level. The range is the span of those atoms' line-ups. That span is between single sites of a thin, relaxed slab, and isn't the mean's error. In 173 test designs the innermost atoms alone moved the mean by at most about 0.25 eV.", "bulk_HSE06_and_r2SCAN_edges_seconds_on_16_CPUs": 20, "crystals": ["Y₂Si₂O₇ is indexed in C2/m, with a = 6.875 Å, b = 8.963 Å, c = 4.717 Å, β = 101.7°, as DFT relaxed it. It started from the Crystallography Open Database's entry 2013549, which PET-MAD relaxed first.", "CuZn is indexed in Pm-3m, with a = 2.906 Å, as DFT relaxed it. It started from the Crystallography Open Database's entry 9008814, which PET-MAD relaxed first."], "structure_relaxed_by_PET_MAD": {"cell_angstrom": [[4.717, 0.0, 0.0], [-2.098, 16.814, 0.0], [0.0, 0.0, 29.502]], "elements": ["O", "O", "O", "O", "O", "O", "Y", "Y", "Y", "Si", "Si", "Si", "O", "O", "O", "O", "O", "O", "O", "O", "O", "Si", "Si", "Si", "Y", "Y", "Y", "O", "O", "O", "O", "O", "O", "O", "O", "O", "O", "O", "O", "Y", "Y", "Y", "Si", "Si", "Si", "O", "O", "O", "O", "O", "O", "O", "O", "O", "Si", "Si", "Si", "Y", "Y", "Y", "O", "O", "O", "O", "O", "O", "Zn", "Zn", "Zn", "Zn", "Zn", "Zn", "Zn", "Cu", "Cu", "Cu", "Cu", "Cu", "Cu", "Cu", "Zn", "Zn", "Zn", "Zn", "Zn", "Zn", "Zn", "Cu", "Cu", "Cu", "Cu", "Cu", "Cu", "Cu", "Zn", "Zn", "Zn", "Zn", "Zn", "Zn", "Zn", "Cu", "Cu", "Cu", "Cu", "Cu", "Cu", "Cu", "Zn", "Zn", "Zn", "Zn", "Zn", "Zn", "Zn", "Cu", "Cu", "Cu", "Cu", "Cu", "Cu", "Cu"], "positions_angstrom": [[1.794, 3.027, 5.726], [1.095, 8.632, 5.726], [0.396, 14.237, 5.726], [0.268, 0.73, 5.5], [-0.432, 6.335, 5.5], [-1.131, 11.94, 5.5], [2.766, 4.925, 6.073], [2.067, 10.529, 6.073], [1.368, 16.134, 6.073], [1.117, 1.747, 6.428], [0.417, 7.352, 6.428], [-0.282, 12.956, 6.428], [2.238, 0.748, 7.148], [1.538, 6.352, 7.148], [0.839, 11.957, 7.148], [0.198, 2.3, 7.691], [-0.501, 7.905, 7.691], [-1.2, 13.51, 7.691], [3.421, 4.511, 8.093], [2.722, 10.116, 8.093], [2.022, 15.721, 8.093], [4.29, 3.315, 8.805], [3.591, 8.92, 8.805], [2.891, 14.525, 8.805], [2.632, 0.303, 9.303], [1.932, 5.908, 9.303], [1.233, 11.512, 9.303], [0.745, 4.018, 9.692], [0.046, 9.622, 9.692], [-0.653, 15.227, 9.692], [3.341, 2.366, 9.723], [2.642, 7.97, 9.723], [1.942, 13.575, 9.723], [1.202, 1.014, 10.955], [0.51, 6.634, 10.868], [-0.154, 12.208, 10.866], [3.059, 5.033, 11.078], [2.363, 10.634, 11.089], [1.668, 16.21, 11.082], [1.884, 3.118, 11.35], [1.184, 8.724, 11.377], [0.471, 14.304, 11.4], [0.269, 0.074, 11.911], [-0.419, 5.734, 11.852], [-1.102, 11.325, 11.853], [0.447, 4.587, 12.63], [-0.276, 10.162, 12.655], [-0.944, 15.754, 12.697], [4.342, 1.102, 13.019], [3.734, 6.859, 12.902], [3.086, 12.558, 12.81], [2.305, 2.726, 13.491], [1.628, 8.265, 13.549], [1.096, 14.072, 13.596], [3.414, 1.745, 14.186], [2.824, 7.337, 14.168], [2.167, 12.935, 14.116], [1.148, 4.164, 14.67], [0.506, 9.766, 14.707], [-0.227, 15.36, 14.765], [4.28, 2.752, 15.107], [3.643, 8.304, 15.165], [3.124, 13.687, 15.193], [2.671, 0.591, 15.038], [2.303, 6.003, 14.929], [1.504, 11.616, 14.692], [3.182, 13.086, 17.12], [4.711, 10.658, 17.709], [6.408, 15.521, 17.641], [1.848, 20.168, 17.095], [5.007, 17.793, 17.111], [0.638, 22.497, 16.943], [3.999, 25.197, 17.764], [5.503, 13.119, 17.93], [2.359, 10.782, 17.833], [4.066, 15.511, 17.864], [4.206, 20.204, 17.727], [2.7, 17.861, 17.941], [2.978, 22.521, 17.805], [1.651, 25.022, 17.22], [4.986, 14.438, 19.959], [6.355, 11.899, 19.924], [2.974, 16.518, 19.952], [4.474, 21.498, 19.846], [1.302, 19.282, 19.537], [3.016, 23.944, 19.887], [1.189, 26.079, 19.667], [3.998, 11.844, 19.824], [3.542, 26.387, 19.979], [2.668, 14.052, 19.465], [3.662, 19.042, 19.942], [5.329, 16.95, 19.667], [2.127, 21.55, 19.948], [5.43, 23.631, 19.095], [3.214, 13.112, 21.947], [4.862, 10.71, 21.947], [6.284, 15.514, 21.947], [2.989, 20.318, 21.947], [4.637, 17.916, 21.947], [1.342, 22.72, 21.947], [4.411, 25.122, 21.947], [5.573, 13.112, 21.947], [2.504, 10.71, 21.947], [3.926, 15.514, 21.947], [5.348, 20.318, 21.947], [2.278, 17.916, 21.947], [3.7, 22.72, 21.947], [2.053, 25.122, 21.947], [4.749, 14.313, 24.002], [6.397, 11.911, 24.002], [3.102, 16.715, 24.002], [4.524, 21.519, 24.002], [1.454, 19.117, 24.002], [2.876, 23.921, 24.002], [1.229, 26.323, 24.002], [4.038, 11.911, 24.002], [3.588, 26.323, 24.002], [2.391, 14.313, 24.002], [3.813, 19.117, 24.002], [5.46, 16.715, 24.002], [2.166, 21.519, 24.002], [5.235, 23.921, 24.002]]}, "structure_relaxed_by_DFT": {"cell_angstrom": [[4.717, 0.0, 0.0], [-2.098, 16.814, 0.0], [0.0, 0.0, 29.502]], "elements": ["O", "O", "O", "O", "O", "O", "Y", "Y", "Y", "Si", "Si", "Si", "O", "O", "O", "O", "O", "O", "O", "O", "O", "Si", "Si", "Si", "Y", "Y", "Y", "O", "O", "O", "O", "O", "O", "O", "O", "O", "O", "O", "O", "Y", "Y", "Y", "Si", "Si", "Si", "O", "O", "O", "O", "O", "O", "O", "O", "O", "Si", "Si", "Si", "Y", "Y", "Y", "O", "O", "O", "O", "O", "O", "Zn", "Zn", "Zn", "Zn", "Zn", "Zn", "Zn", "Cu", "Cu", "Cu", "Cu", "Cu", "Cu", "Cu", "Zn", "Zn", "Zn", "Zn", "Zn", "Zn", "Zn", "Cu", "Cu", "Cu", "Cu", "Cu", "Cu", "Cu", "Zn", "Zn", "Zn", "Zn", "Zn", "Zn", "Zn", "Cu", "Cu", "Cu", "Cu", "Cu", "Cu", "Cu", "Zn", "Zn", "Zn", "Zn", "Zn", "Zn", "Zn", "Cu", "Cu", "Cu", "Cu", "Cu", "Cu", "Cu"], "positions_angstrom": [[1.794, 3.027, 5.726], [1.095, 8.632, 5.726], [0.396, 14.237, 5.726], [0.268, 0.73, 5.5], [-0.432, 6.335, 5.5], [-1.131, 11.94, 5.5], [2.766, 4.925, 6.073], [2.067, 10.529, 6.073], [1.368, 16.134, 6.073], [1.117, 1.747, 6.428], [0.417, 7.352, 6.428], [-0.282, 12.956, 6.428], [2.238, 0.748, 7.148], [1.538, 6.352, 7.148], [0.839, 11.957, 7.148], [0.198, 2.3, 7.691], [-0.501, 7.905, 7.691], [-1.2, 13.51, 7.691], [3.421, 4.511, 8.093], [2.722, 10.116, 8.093], [2.022, 15.721, 8.093], [4.29, 3.315, 8.805], [3.591, 8.92, 8.805], [2.891, 14.525, 8.805], [2.632, 0.303, 9.303], [1.932, 5.908, 9.303], [1.233, 11.512, 9.303], [0.745, 4.018, 9.692], [0.046, 9.622, 9.692], [-0.653, 15.227, 9.692], [3.341, 2.366, 9.723], [2.642, 7.97, 9.723], [1.942, 13.575, 9.723], [1.197, 1.01, 10.909], [0.503, 6.636, 10.845], [-0.165, 12.206, 10.831], [3.059, 5.029, 11.062], [2.353, 10.636, 11.076], [1.668, 16.2, 11.061], [1.88, 3.112, 11.355], [1.178, 8.722, 11.385], [0.463, 14.299, 11.404], [0.266, 0.082, 11.882], [-0.424, 5.74, 11.84], [-1.11, 11.333, 11.833], [0.445, 4.597, 12.616], [-0.29, 10.17, 12.636], [-0.948, 15.771, 12.679], [4.335, 1.156, 12.944], [3.718, 6.89, 12.864], [3.089, 12.598, 12.763], [2.262, 2.689, 13.489], [1.606, 8.253, 13.55], [1.074, 14.049, 13.585], [3.416, 1.738, 14.155], [2.814, 7.33, 14.156], [2.173, 12.928, 14.089], [1.142, 4.158, 14.669], [0.486, 9.764, 14.703], [-0.238, 15.352, 14.761], [4.272, 2.756, 15.067], [3.632, 8.293, 15.159], [3.117, 13.679, 15.174], [2.755, 0.538, 15.015], [2.32, 5.983, 14.906], [1.544, 11.577, 14.628], [3.175, 13.15, 17.153], [4.705, 10.624, 17.711], [6.389, 15.524, 17.674], [1.842, 20.143, 17.077], [5.032, 17.804, 17.118], [0.662, 22.463, 16.965], [4.062, 25.239, 17.762], [5.506, 13.105, 17.909], [2.349, 10.848, 17.835], [4.041, 15.522, 17.857], [4.192, 20.184, 17.732], [2.733, 17.856, 17.927], [3.004, 22.516, 17.795], [1.724, 24.899, 17.21], [4.96, 14.437, 19.921], [6.346, 11.907, 19.911], [2.981, 16.542, 19.936], [4.494, 21.488, 19.823], [1.33, 19.28, 19.521], [2.992, 23.958, 19.846], [1.222, 26.093, 19.626], [3.99, 11.869, 19.766], [3.58, 26.394, 19.956], [2.631, 14.076, 19.523], [3.683, 19.052, 19.921], [5.337, 16.959, 19.615], [2.148, 21.549, 19.922], [5.395, 23.632, 19.117], [3.212, 13.114, 21.905], [4.86, 10.712, 21.905], [6.282, 15.516, 21.905], [2.987, 20.32, 21.905], [4.634, 17.918, 21.905], [1.34, 22.722, 21.905], [4.409, 25.123, 21.905], [5.571, 13.114, 21.905], [2.501, 10.712, 21.905], [3.923, 15.515, 21.905], [5.346, 20.319, 21.905], [2.276, 17.917, 21.905], [3.698, 22.721, 21.905], [2.051, 25.123, 21.905], [4.747, 14.314, 23.96], [6.394, 11.912, 23.96], [3.1, 16.716, 23.96], [4.522, 21.52, 23.96], [1.452, 19.118, 23.96], [2.874, 23.922, 23.96], [1.227, 26.324, 23.96], [4.036, 11.912, 23.96], [3.585, 26.324, 23.96], [2.389, 14.314, 23.96], [3.811, 19.118, 23.96], [5.458, 16.716, 23.96], [2.163, 21.52, 23.96], [5.233, 23.922, 23.96]]}, "run_times": ["search of a film's placings with PET-MAD (122 atoms): 180 s on 16 vCPUs (AMD EPYC).", "r²SCAN+rVV10 relaxation of a slab, 5 runs (56 to 122 atoms): 82 to 523 s each on 16 vCPUs (AMD EPYC, Intel Xeon).", "r²SCAN+rVV10 levels of a slab (122 atoms): 122 s on 16 vCPUs (Intel Xeon)."]}